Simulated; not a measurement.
{"formula": "FeNiSb4", "space_group": "P2/m", "property": "orbital make-up of the electronic states", "method": {"name": "r²SCAN, with Löwdin's projections of the states", "program": "our DFT code", "known_error": "In our tests on 61 crystals, our DFT code and VASP agreed within 0.05 eV on a centre and 1 point on a share nine times in ten, but another choice of orbitals often changes a share by 10 to 60% of itself, and typically moves a centre by 0.1 eV, or by 0.3 for an early metal's d and 0.7 for a metal's p."}, "notes": ["Our DFT code projects the states on free atoms' orbitals, made orthogonal by Löwdin's method, and our own script averages over energy, so counts and shares are approximate.", "A shell's centre is the mean energy of the middle 80% of its filled states, over all its element's atoms, and its marks are the means around their 10% and 90% points. Its count includes its share of the bonds, so a formally empty shell has one too.", "Energies are from the Fermi level, and states are counted down to −12 eV, or −17 for Sb 5s and Sb 5p. A shell may have gaps between its marks, so its centre is a mean and needn't be a level. Weight in a distant band can pull a mark far out, and the centre too.", "Densities of states are of both spins, and are converged to about 5%, except beside narrow peaks and in dips. Those at the Fermi level are averaged over about 0.1 eV, so beside a steep edge they take in its tail.", "The rest of the states lies in shells that aren't named, such as most elements' outer s, or in no orbital, as between the atoms. Most metals' empty p shells aren't projected on, so their neighbours' counts and shares take in part of that weight.", "These states are calculated without spin–orbit coupling, which would split Sb 5p.", "The remaining notes are on the crystal's structure and ground state.", "r²SCAN puts the magnetic metals Cr, Fe and Co too low in energy beside many of their compounds, so one that has been made can seem unstable, most of all where that element is among its competing phases.", "r²SCAN can give a metal moments that are too large, or that the real one lacks, and can choose the wrong order."], "structure": {"cell": {"a": 5.536, "b": 3.51, "c": 6.425, "beta": 90.32}, "sites": [["Fe", "1a", 0, 0, 0], ["Ni", "1h", 0.5, 0.5, 0.5], ["Sb", "2m", 0.2002, 0, 0.3573], ["Sb", "2n", 0.2979, 0.5, 0.859]], "relaxed_in": "r²SCAN", "starting_structure": "a calculated one from the Materials Project"}, "values": {"filled_shells": {"Fe 3d": {"electrons_per_atom": 7.0, "centre_eV": -1.95, "lower_mark_eV": -3.7, "upper_mark_eV": -0.6}, "Ni 3d": {"electrons_per_atom": 8.9, "centre_eV": -2.5, "lower_mark_eV": -3.7, "upper_mark_eV": -1.5}, "Sb 5s": {"electrons_per_atom": 1.7, "centre_eV": -9.47, "lower_mark_eV": -11.7, "upper_mark_eV": -5.0}, "Sb 5p": {"electrons_per_atom": 3.3, "centre_eV": -3.3, "lower_mark_eV": -7.2, "upper_mark_eV": -1.0}}, "states_at_the_fermi_level_per_eV_per_atom": 0.24, "mean_states_per_eV_per_atom_in_ranges_from_the_fermi_level": {"−1.5 to 0 eV": 0.64, "−0.3 to 0 eV": 0.28, "0 to 0.3 eV": 0.24, "0 to 1.5 eV": 0.51}, "shares_at_the_fermi_level_percent": {"Sb 5p": 45, "Fe 3d": 32, "Ni 3d": 13, "Sb 5s": 6, "the rest": 5}, "states_at_the_fermi_level_per_eV_per_atom_of_its_element": {"Fe 3d": 0.45, "Ni 3d": 0.18, "Sb 5s": 0.021, "Sb 5p": 0.16}}, "ground_state": {"method": "r²SCAN", "program": "our DFT code", "energy_above_hull_meV_per_atom": 41, "magnetic_order": "antiferromagnetic"}, "notes_on_the_results": {"notes": ["Within 1.5 eV of the Fermi level the density of states, per eV and atom and averaged over about 0.1 eV, is highest (1.17) at the lower end of that range. Within 1.5 eV of the Fermi level it is lowest (0.23) at +0.05 eV."]}, "run_times": {"this_property": ["Our DFT code, r²SCAN single point with density of states (12 atoms, 210 k-points, 1,140-point k-mesh for the density of states, spin-polarised): 80 s on 16 vCPUs (AMD EPYC)."]}}